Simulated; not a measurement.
{"formula": "Sc2CoP", "space_group": "P2_1/m", "property": "orbital make-up of the electronic states", "method": {"name": "r²SCAN, with Löwdin's projections of the states", "program": "our DFT code", "known_error": "In our tests on 61 crystals, our DFT code and VASP agreed within 0.05 eV on a centre and 1 point on a share nine times in ten, but another choice of orbitals often changes a share by 10 to 60% of itself, and typically moves a centre by 0.1 eV, or by 0.3 for an early metal's d and 0.7 for a metal's p."}, "notes": ["Our DFT code projects the states on free atoms' orbitals, made orthogonal by Löwdin's method, and our own script averages over energy, so counts and shares are approximate.", "A shell's centre is the mean energy of the middle 80% of its filled states, over all its element's atoms, and its marks are the means around their 10% and 90% points. Its count includes its share of the bonds, so a formally empty shell has one too.", "Energies are from the Fermi level, and states are counted down to −12 eV, or −17 for Sc 3d and P 3p. A shell may have gaps between its marks, so its centre is a mean and needn't be a level. Weight in a distant band can pull a mark far out, and the centre too.", "Densities of states are of both spins, and are converged to about 5%, except beside narrow peaks and in dips. Those at the Fermi level are averaged over about 0.1 eV, so beside a steep edge they take in its tail.", "The rest of the states lies in shells that aren't named, such as most elements' outer s, or in no orbital, as between the atoms. Most metals' empty p shells aren't projected on, so their neighbours' counts and shares take in part of that weight.", "The d shell of Sc is wide enough to take in part of the neighbours' states, so its weight in the filled states and at the Fermi level can be too high.", "The remaining notes are on the crystal's structure and ground state.", "r²SCAN puts the magnetic metals Cr, Fe and Co too low in energy beside many of their compounds, so one that has been made can seem unstable, most of all where that element is among its competing phases."], "structure": {"cell": {"a": 5.241, "b": 3.772, "c": 7.112, "beta": 110.59}, "sites": [["Sc", "2e", 0.2164, 0.25, 0.4464], ["Sc", "2e", 0.2196, 0.25, 0.9094], ["Co", "2e", 0.6247, 0.25, 0.2773], ["P", "2e", 0.6568, 0.25, 0.7908]], "relaxed_in": "r²SCAN", "starting_structure": "a calculated one from the Alexandria database"}, "values": {"filled_shells": {"Sc 3d": {"electrons_per_atom": 1.9, "centre_eV": -2.0, "lower_mark_eV": -5.7, "upper_mark_eV": -0.5}, "Co 3d": {"electrons_per_atom": 8.0, "centre_eV": -1.42, "lower_mark_eV": -2.9, "upper_mark_eV": -0.6}, "P 3p": {"electrons_per_atom": 4.1, "centre_eV": -4.02, "lower_mark_eV": -5.5, "upper_mark_eV": -1.2}}, "states_at_the_fermi_level_per_eV_per_atom": 0.33, "mean_states_per_eV_per_atom_in_ranges_from_the_fermi_level": {"−1.5 to 0 eV": 1.2, "−0.3 to 0 eV": 0.38, "0 to 0.3 eV": 0.46, "0 to 1.5 eV": 0.73}, "shares_at_the_fermi_level_percent": {"Sc 3d": 41, "Co 3d": 32, "P 3p": 14, "the rest": 13}, "states_at_the_fermi_level_per_eV_per_atom_of_its_element": {"Sc 3d": 0.27, "Co 3d": 0.43, "P 3p": 0.19}}, "ground_state": {"method": "r²SCAN", "program": "our DFT code", "energy_above_hull_meV_per_atom": 98, "magnetic_order": "none"}, "notes_on_the_results": {"notes": ["Within 1.5 eV of the Fermi level the density of states, per eV and atom and averaged over about 0.1 eV, is highest (2.08) at −1.45 eV. It stays above half of that from −2.08 to −0.43 eV, which reaches beyond those 1.5 eV. Within 1.5 eV of the Fermi level it is lowest (0.32) at −0.05 eV.", "The remaining notes are on the crystal's structure and ground state.", "Another structure of this formula, one from Alexandria in space group Amm2, lies 62 meV per atom below the crystal."]}, "run_times": {"this_property": ["Our DFT code, r²SCAN single point with density of states (8 atoms, 420 k-points, 2,380-point k-mesh for the density of states): 25 s on 16 vCPUs (AMD EPYC)."]}}